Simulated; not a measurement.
{"formula": "La2TiVO6", "space_group": "P2_1/c", "property": "surface energy and band edges", "of": {"face": "(0 1 0)", "termination": "O, with O at 0.09 Å and La at 1.01 Å beneath it as cut"}, "method": {"name": "r²SCAN+U (U = 1.4 eV on Ti and 1 eV on V) on a slab, with HSE06 for the band edges that are marked so", "program": "dft", "known_error": "Magnets with a gap are untested, and on ten faces of other crystals ionisation energies were on average 0.8 eV too low in r²SCAN and 0.4 eV off in HSE06, and up to 1.7 and 1.1 too low. No slab in those tests had a U."}, "notes": ["The slab was started in the crystal's magnetic order, and no other was tried at the face.", "The moments are sizes, for each element's outermost atoms, however deep those lie. Each is within a sphere whose radius is about 0.4 of its atom's shortest bond, so a change in that bond at the face changes the value by that alone.", "The cut breaks 13.6 La–O (2.53 to 2.68 Å), 4.5 Ti–O (1.98 Å) and 4.5 V–O (2.10 Å) bonds per nm², for the two new faces together.", "With a U, the d or f electrons at a face may have several states, and no other was sought.", "The slab is bare and stoichiometric. A learned potential (PET-OMat) chose its cut and starting positions, from which r²SCAN+U relaxed it, with its middle held. A reconstruction may have been missed.", "The remaining notes are on the crystal's structure and ground state.", "In our tests on oxides, the gap in r²SCAN with a U missed measured ones by 0.5 eV on average, and was about as often too wide as too narrow.", "r²SCAN+U can choose the wrong magnetic order, or give one to a crystal that really has none."], "caution": "The crystal's structure or ground state is in some doubt; see the notes after the results.", "values": {"surface_energy_J_per_m2": 1.33, "ionisation_energy_eV": 3.48, "electron_affinity_eV": 2.45, "ionisation_energy_hse06_eV": 3.86, "electron_affinity_hse06_eV": 2.13, "gap_at_face_eV": 1.03, "tensile_surface_stress_averaged_over_directions_N_per_m": 0.8, "outer_atoms_move_out_from_slab_middle_A": {"O": -0.27}, "moment_within_spheres_of_topmost_atoms_μB": {"V": 2.04}, "their_moment_within_spheres_in_the_crystal_μB": {"V": 2.04}}, "structure": {"cell": {"a": 5.577, "b": 5.636, "c": 9.668, "beta": 125.15}, "sites": [["La", "4e", 0.2431, 0.0389, 0.7506], ["Ti", "2a", 0, 0, 0], ["V", "2d", 0.5, 0, 0.5], ["O", "4e", 0.1579, 0.2184, 0.4562], ["O", "4e", 0.2396, 0.7032, 0.4586], ["O", "4e", 0.3223, 0.0203, 0.2419]], "relaxed_in": "r²SCAN+U (U = 1.4 eV on Ti and 1 eV on V)", "starting_structure": "a calculated one from the Alexandria database", "slab": {"atoms": 60, "thickness_A": 16.9, "surface_cell": {"a": 5.58, "b": 7.91, "gamma": 90.1}}}, "ground_state": {"method": "r²SCAN+U", "program": "dft", "energy_above_hull_meV_per_atom": 0, "magnetic_order": "antiferromagnetic"}, "notes_on_the_results": {"notes": ["The remaining notes are on the crystal's structure and ground state.", "The lowest calculated mixture of competing phases rests on the fitted energy of V, with which that metal's compounds are usually off by 0.1 eV for each of its atoms, and seldom by over 0.3. Alloys and other metal-rich compounds of V are left out in r²SCAN+U, and one of them might lower the mixture."]}, "run_times": {"this_property": ["The learned potential PET-OMat, first guess at the structure, which DFT may not use (20 atoms): 10 s on 4 vCPUs (AMD EPYC).", "The learned potential PET-OMat, screening and relaxations of candidate slabs, 4 runs (at most 96 atoms): from 79 s (1 face) to 6.5 min (14 faces) on 16 vCPUs, summing to 11 min.", "r²SCAN+U relaxation in a fixed cell, 7 runs (spin-polarised, cell with vacuum): from 88 s (40 atoms, 9 k-points, 6 steps) to 17 min (60 atoms, 49 k-points, 7 steps) on 16 vCPUs (Intel Xeon), summing to 43 min.", "r²SCAN+U single point, 15 runs (spin-polarised): from 17 s (20 atoms, 60 k-points) to 29 min (60 atoms, 100 k-points, cell with vacuum) on 16 vCPUs, summing to 79 min.", "r²SCAN+U single point with band energies, 3 runs (spin-polarised): from 21 s (20 atoms, 36 k-points, bands at 1 k-point) to 6.3 min (60 atoms, 12 k-points, bands at 29 k-points, cell with vacuum) on 16 vCPUs (Intel Xeon), summing to 11 min.", "HSE06 single point with band energies (20 atoms, 36 k-points, bands at 6 k-points, spin-polarised): 99 s on 16 vCPUs (Intel Xeon).", "HSE06 single point, 3 runs (40 atoms, spin-polarised, cell with vacuum): from 3.9 min (6 k-points) to 18 min (16 k-points) on 16 vCPUs (Intel Xeon), summing to 26 min.", "Together these used 46 vCPU-hours.", "These runs were for 4 cuts of its faces together."]}}